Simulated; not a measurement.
{"formula": "Ca3B2N4", "space_group": "Immm", "property": "orbital make-up of the electronic states", "method": {"name": "r²SCAN, with Löwdin's projections of the states", "program": "our DFT code", "known_error": "In our tests on 61 crystals, our DFT code and VASP agreed within 0.05 eV on a centre and 1 point on a share nine times in ten, but another choice of orbitals often changes a share by 10 to 60% of itself, and typically moves a centre by 0.1 eV, or by 0.3 for an early metal's d and 0.7 for a metal's p."}, "notes": ["Our DFT code projects the states on free atoms' orbitals, made orthogonal by Löwdin's method, and our own script averages over energy, so counts and shares are approximate.", "A shell's centre is the mean energy of the middle 80% of its filled states, over all its element's atoms, and its marks are the means around their 10% and 90% points. Its count includes its share of the bonds, so a formally empty shell has one too.", "What a shell has below the lowest energy that is counted, as in the 2s bands of N, O and F, is left out, so its count can be short.", "Energies are from the valence-band top, and states are counted down to −12 eV. A shell may have gaps between its marks, so its centre is a mean and needn't be a level. Weight in a distant band can pull a mark far out, and the centre too.", "The shares of the highest filled and the lowest empty state are means over any states that are degenerate with them. Those within 0.3 eV can differ, since a flatter band nearby can outweigh that state.", "The rest of the states lies in shells that aren't named, such as most elements' outer s, or in no orbital, as between the atoms. Most metals' empty p shells aren't projected on, so their neighbours' counts and shares take in part of that weight.", "The empty d shell of Ca is projected on for the shares, and not for the counts.", "The d shell of Ca is wide enough to take in part of the neighbours' states, so its weight in the filled states can be too high.", "The remaining notes are on the crystal's structure and ground state.", "The gap in r²SCAN is typically 20 to 30% too narrow, by our tests."], "caution": "The crystal's structure or ground state is in some doubt; see the notes after the results.", "structure": {"cell": {"a": 3.538, "b": 6.401, "c": 10.804}, "sites": [["Ca", "2a", 0, 0, 0], ["Ca", "4j", 0.5, 0, 0.2951], ["B", "4h", 0, 0.2163, 0.5], ["N", "8l", 0, 0.2481, 0.378]], "relaxed_in": "r²SCAN", "starting_structure": "a calculated one from the Open Quantum Materials Database"}, "values": {"filled_shells": {"B 2p": {"electrons_per_atom": 1.5, "centre_eV": -3.8, "lower_mark_eV": -4.8, "upper_mark_eV": -2.6}, "N 2p": {"electrons_per_atom": 4.4, "centre_eV": -2.8, "lower_mark_eV": -4.7, "upper_mark_eV": -0.8}}, "shares_within_0.3_eV_of_the_valence_band_top_percent": {"N 2p": 92, "Ca 3d": 5, "the rest": 2}, "shares_within_0.3_eV_of_the_conduction_band_bottom_percent": {"Ca 3d": 51, "B 2p": 15, "N 2p": 12, "the rest": 22}, "shares_of_the_highest_filled_state_percent": {"N 2p": 97, "Ca 3d": 1, "the rest": 2}, "shares_of_the_lowest_empty_state_percent": {"Ca 3d": 47, "B 2p": 17, "N 2p": 9, "the rest": 27}}, "ground_state": {"method": "r²SCAN", "program": "our DFT code", "energy_above_hull_meV_per_atom": 93, "magnetic_order": "none"}, "notes_on_the_results": {"notes": ["The remaining notes are on the crystal's structure and ground state.", "The crystal lies 93 meV per atom above another structure of this formula, one from the Materials Project in space group Cmce."]}, "run_times": {"this_property": ["Our DFT code, r²SCAN single point with density of states, 2 runs (9 atoms, 8×8×8 k-mesh, 17×17×17 k-mesh for the density of states): 10 to 38 s each on 16 vCPUs.", "Of these, the runs added for the analysis of the shells (methods run: r²SCAN) used 10 vCPU-minutes.", "Of these, the runs added for the analysis of the band edges (methods run: r²SCAN) used 2.7 vCPU-minutes.", "A calculation may also rest on runs that weren't added for it."]}}